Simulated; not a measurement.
{"material": "amorphous Ge₄₈Se₃₈Te₁₄", "family": "selector and phase-change alloys", "design": {"base": "Ge", "second": "Te", "second_percent": 14, "third": "Se", "third_percent": 38, "fourth": null, "fourth_percent": 0}, "nominal_atomic_percent": {"Ge": 48.0, "Se": 38.0, "Te": 14.0}, "method": "One cell of this glass, which learned potentials quenched from the melt and DFT then relaxed. One cell's values scatter about the glass's. The melts were cooled under a load, which was chosen to bring six trial glasses near their measured densities. So fast a quench leaves more disorder than a real glass has, and the composition may really crystallise or unmix. VASP then calculated the cells in r²SCAN+rVV10 at one k-point, without spin. A cell counts as relaxed if no force is over 0.15 eV/Å. A learned potential proposes how the ions follow a strain or a field, and directions in which it slides are pinned. That can leave one cell's modulus a fifth too high. The moduli are Voigt's averages, an upper bound. Neighbours are counted within 0.4 Å of the sum of their covalent radii but not across four-membered rings, and their means are over the atoms. The mean bond length averages each kind of bond's median. The formation energy is from the elements' crystals and molecules, whose runs had their own cutoff and k-meshes, with no correction. The electrons' responses are plain r²SCAN's. The spectrum is of independent electrons on a finer mesh, with the empty bands raised by HSE06's shift. Tauc's line is fitted where α is 100,000 to 400,000 per cm. The index is at 1550 nm, from that spectrum alone. The index leaves out the defects' absorption, below the Tauc gap or under 0.25 eV in r²SCAN. A nearly gapless cell's index can be a fifth from the others'.", "check_against_measurements": {"summary": "Against measurements on chalcogenide films and glasses, this method's mean error, and its root-mean-square error in a change, were: density 3% low and 4% (32 cases, and 1 with no value); Young's modulus 14% low and 20% (32 cases); index 7% high and 11% (18 cases); dielectric constant κ 4% high and 24% (8 cases, and 2 with no value); Tauc gap 22% low and 29% (27 cases). Over amorphous materials of all sorts, they were 1% high and 2% for 50 bond lengths, and 1% high and 13% for 53 coordination numbers. Between like materials the Tauc gap did no better than predicting no change. There were too few cases to judge dielectric constant κ. No formation energy or thermal conductivity was compared.", "properties": {"density": {"bar": "met", "least_change_taken_as_resolved": "10%"}, "Young's modulus": {"bar": "missed, with an error in a change of 20%, against a bar of 13% and 44% for predicting no change", "least_change_taken_as_resolved": "22%"}, "refractive index": {"bar": "missed, with an error in a change of 11%, against a bar of 3.5% and 22% for predicting no change", "least_change_taken_as_resolved": "13%"}, "mean bond length": {"bar": "missed, with an error in a change of 2.7% among films, against a bar of 2% and 22% for predicting no change", "least_change_taken_as_resolved": "4%"}, "mean coordination number": {"bar": "missed, with an error in a change of 13% (15% among films), against a bar of 10% and 69% for predicting no change", "least_change_taken_as_resolved": "17%"}}, "failed": {"Tauc gap, between like materials": "an error in a change of 29%, against a bar of 9% and 24% for predicting no change"}}, "atoms_in_the_cell": {"Ge": 48, "Se": 38, "Te": 14}, "density_g_per_cm3": 4.985, "youngs_modulus_gpa": 27.102, "mean_coordination": 2.9, "mean_bond_length_angstrom": 2.568, "formation_energy_ev_per_atom": -0.079, "static_dielectric_constant": 26.401, "refractive_index": 3.875, "tauc_gap_ev": 0.678, "bulk_modulus_gpa": 22.059, "shear_modulus_gpa": 10.462, "electronic_dielectric_constant": 12.963, "hse06_gap_between_levels_at_gamma_ev": 0.986, "failures": [], "structure_from_the_learned_potential": {"cubic_cell_side_angstrom": 14.052, "positions_angstrom": {"Ge": [[0.116, 12.674, 4.275], [9.663, 8.496, 7.122], [6.923, 6.739, 9.448], [0.947, 4.326, 13.222], [7.22, 13.98, 4.656], [5.461, 1.354, 8.777], [11.845, 10.752, 1.001], [4.026, 1.389, 2.566], [6.729, 10.086, 6.994], [2.573, 10.839, 14.047], [2.804, 4.664, 9.614], [0.192, 0.88, 12.34], [11.023, 2.819, 7.534], [1.192, 7.762, 10.822], [3.438, 1.542, 13.808], [7.826, 6.738, 3.668], [4.295, 8.859, 12.165], [7.119, 3.219, 3.445], [1.069, 8.506, 0.466], [5.447, 4.661, 9.558], [1.919, 3.695, 4.596], [7.359, 10.779, 3.061], [5.513, 7.57, 4.148], [3.838, 13.638, 5.643], [2.559, 6.249, 4.407], [7.209, 0.39, 1.151], [13.301, 11.036, 8.754], [11.602, 6.582, 0.541], [5.74, 8.778, 10.176], [13.724, 4.24, 7.194], [0.863, 12.631, 7.671], [5.136, 12.1, 9.755], [12.234, 7.072, 12.251], [3.234, 1.077, 7.702], [8.648, 1.337, 11.281], [11.19, 13.476, 5.989], [13.119, 8.53, 3.986], [7.357, 11.483, 12.894], [10.576, 13.841, 13.66], [0.342, 1.743, 1.913], [10.983, 11.536, 3.332], [8.098, 5.868, 1.343], [9.374, 6.361, 9.977], [11.54, 13.287, 10.069], [9.934, 2.891, 9.823], [8.948, 9.071, 13.033], [6.199, 1.515, 11.101], [0.416, 6.956, 7.316]], "Se": [[2.077, 2.449, 11.771], [2.335, 11.664, 6.129], [5.829, 3.75, 11.808], [8.655, 1.414, 3.141], [7.283, 7.533, 7.172], [5.865, 12.849, 2.807], [13.185, 11.88, 11.03], [10.446, 8.328, 11.049], [9.453, 13.083, 11.28], [10.365, 8.606, 1.031], [2.297, 3.36, 7.424], [8.851, 12.541, 0.868], [6.486, 13.396, 8.081], [13.11, 8.654, 8.595], [5.174, 2.425, 4.52], [6.506, 4.089, 1.333], [11.079, 11.89, 8.189], [13.689, 0.187, 6.37], [9.885, 4.618, 11.481], [9.569, 1.015, 6.991], [8.26, 4.735, 4.852], [4.519, 6.288, 5.837], [1.277, 8.223, 5.372], [9.177, 1.882, 13.526], [5.57, 9.915, 4.733], [10.262, 4.796, 1.254], [6.676, 3.26, 8.021], [2.493, 6.92, 8.607], [7.272, 10.565, 10.29], [13.541, 3.947, 4.807], [13.637, 5.626, 11.012], [13.469, 9.053, 12.729], [2.072, 13.808, 9.363], [2.205, 0.753, 4.125], [2.649, 10.509, 11.597], [8.929, 11.92, 4.717], [13.972, 10.11, 2.18], [12.433, 10.751, 5.199]], "Te": [[12.874, 2.723, 13.866], [5.29, 10.039, 0.262], [1.573, 13.714, 0.468], [2.445, 3.622, 1.692], [3.717, 7.386, 2.298], [9.72, 8.292, 4.419], [3.076, 6.605, 12.58], [13.933, 6.293, 1.615], [10.672, 6.063, 7.767], [11.974, 13.983, 2.983], [7.366, 6.944, 13.144], [5.346, 13.675, 12.646], [12.427, 1.673, 9.896], [4.316, 9.808, 8.214]]}}, "structure_relaxed_by_dft": {"cubic_cell_side_angstrom": 14.021, "positions_angstrom": {"Ge": [[0.187, 12.63, 4.274], [9.442, 8.493, 7.207], [6.866, 6.671, 9.482], [0.851, 4.261, 13.166], [7.208, 14.018, 4.639], [5.538, 1.275, 8.721], [11.91, 10.709, 0.939], [4.154, 1.364, 2.526], [6.685, 9.968, 7.034], [2.452, 10.832, 13.994], [2.744, 4.529, 9.564], [13.99, 0.697, 12.472], [11.009, 3.142, 7.548], [1.098, 7.704, 10.641], [3.322, 1.557, 13.609], [7.786, 6.797, 3.701], [4.216, 8.864, 12.17], [7.15, 3.273, 3.47], [1.082, 8.388, 0.447], [5.37, 4.614, 9.53], [1.984, 3.579, 4.587], [7.411, 10.772, 3.109], [5.445, 7.571, 4.145], [3.961, 13.522, 5.614], [2.384, 6.265, 4.276], [7.246, 0.476, 1.104], [13.334, 10.95, 8.756], [11.565, 6.594, 0.572], [5.702, 8.72, 10.225], [13.624, 4.107, 7.072], [0.958, 12.484, 7.642], [5.218, 12.034, 9.758], [12.148, 7.091, 12.246], [3.322, 0.931, 7.673], [8.636, 1.353, 11.196], [11.232, 13.573, 5.95], [13.042, 8.515, 3.999], [7.328, 11.486, 12.917], [10.594, 13.89, 13.575], [0.382, 1.777, 1.92], [10.979, 11.594, 3.273], [8.063, 5.947, 1.367], [9.342, 6.36, 9.962], [11.595, 13.263, 10.047], [10.061, 2.909, 9.863], [8.951, 9.166, 13.037], [6.174, 1.461, 11.068], [0.289, 6.884, 7.153]], "Se": [[1.783, 2.271, 11.69], [2.46, 11.573, 6.065], [5.652, 3.657, 11.802], [8.691, 1.482, 3.143], [7.158, 7.376, 7.139], [5.908, 12.838, 2.75], [13.31, 11.959, 11.032], [10.409, 8.352, 11.021], [9.482, 13.074, 11.224], [10.353, 8.637, 1.083], [2.2, 3.134, 7.46], [8.914, 12.606, 0.881], [6.668, 13.305, 8.092], [12.988, 8.598, 8.509], [5.208, 2.44, 4.526], [6.471, 4.173, 1.382], [11.145, 11.864, 8.171], [13.79, 0.129, 6.363], [9.838, 4.658, 11.526], [9.667, 1.274, 6.872], [8.297, 4.789, 4.867], [4.376, 6.241, 5.75], [1.231, 8.315, 5.317], [9.143, 1.926, 13.444], [5.553, 9.94, 4.752], [10.181, 4.825, 1.255], [6.691, 3.248, 8.006], [2.364, 6.767, 8.507], [7.289, 10.487, 10.344], [13.494, 3.672, 4.718], [13.515, 5.65, 10.954], [13.443, 9.035, 12.702], [2.179, 13.636, 9.342], [2.356, 0.73, 4.124], [2.622, 10.565, 11.548], [8.95, 12.017, 4.739], [13.982, 10.027, 2.175], [12.4, 10.76, 5.168]], "Te": [[12.752, 2.702, 13.93], [5.182, 10.158, 0.268], [1.64, 13.608, 0.553], [2.523, 3.607, 1.594], [3.702, 7.433, 2.251], [9.593, 8.459, 4.509], [2.991, 6.583, 12.468], [13.891, 6.164, 1.613], [10.665, 6.057, 7.719], [12.033, 0.017, 3.087], [7.3, 7.067, 13.18], [5.358, 13.614, 12.69], [12.475, 1.682, 10.025], [4.261, 9.746, 8.27]]}}, "run_times": ["melt and quench on a learned NEP in LAMMPS, and an anneal on PET-MAD-S 1.6, 6 runs (100 atoms): 741 to 1,257 s each on 4 vCPUs (AMD EPYC, Intel Xeon).", "r²SCAN+rVV10 relaxation in VASP, 6 runs (100 atoms): 413 to 1,006 s each on 16 vCPUs (AMD EPYC, Intel Xeon).", "r²SCAN response to a field in VASP, with no result, 2 runs: 92 to 5,742 s each on 16 vCPUs (AMD EPYC).", "r²SCAN+rVV10 elastic constants in VASP, 6 runs (100 atoms): 644 to 1,448 s each on 16 vCPUs (AMD EPYC, Intel Xeon).", "HSE06 levels in VASP, 4 runs (100 atoms): 111 to 236 s each on 16 vCPUs (AMD EPYC, Intel Xeon).", "r²SCAN optical spectrum in VASP, 4 runs (100 atoms): 358 to 863 s each on 16 vCPUs (AMD EPYC, Intel Xeon).", "r²SCAN response to a field in VASP, 2 runs (100 atoms): 2,691 to 2,714 s each on 16 vCPUs (AMD EPYC).", "r²SCAN+rVV10 force constants in VASP, 2 runs (100 atoms): 473 to 790 s each on 16 vCPUs (AMD EPYC, Intel Xeon)."]}